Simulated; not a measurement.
{"formula": "CsPbPO4", "space_group": "Pnma", "property": "elastic stiffness", "method": {"name": "r²SCAN, from the stresses under strains of about 1% with the atoms relaxed, at 0 K", "program": "dft", "known_error": "In our tests of r²SCAN on semiconductors and insulators without moments, the bulk modulus was typically 6% from the measured one (167 crystals), and the shear modulus 4%, mostly too high (57)."}, "notes": ["The constants are the independent ones, in Voigt's notation, with x along a and y in the plane of a and b.", "The first three moduli are a polycrystal's, as Hill's means of Reuss's and Voigt's bounds, and they give the sound speeds and the Debye temperature. The hydrostatic bulk modulus is a single crystal's, in the limit of zero pressure. The minimum conductivity is Cahill's estimate of what vibrations alone would carry in the same solid fully disordered, at high temperature, and isn't the crystal's.", "An elastically stable crystal can still have unstable vibrations.", "The values leave out spin–orbit coupling.", "The remaining notes are on the crystal's structure and ground state.", "The gap in r²SCAN is typically 20 to 30% too narrow, by our tests.", "With spin–orbit coupling a gap in r²SCAN is usually too narrow, so it needn't be nearer the real one than the gap without."], "values": {"bulk_modulus_GPa": 27.9, "shear_modulus_GPa": 12.5, "young_modulus_GPa": 32.7, "poisson_ratio": 0.31, "elastically_stable": true, "elastic_constants_GPa": {"C11": 56.4, "C12": 22.8, "C13": 24.5, "C22": 70.7, "C23": 21.3, "C33": 24.0, "C44": 14.2, "C55": 15.8, "C66": 13.4}, "density_g_per_cm3": 5.63, "hydrostatic_bulk_modulus_GPa": 23.9, "bulk_modulus_bounds_GPa": [23.9, 32.0], "shear_modulus_bounds_GPa": [10.9, 14.2], "universal_anisotropy_index": 1.9, "bulk_over_shear_modulus": 2.23, "young_moduli_along_x_y_z_GPa": [31.4, 51.8, 11.2], "linear_compressibilities_along_x_y_z_per_TPa": [-0.74, 2.19, 40.5], "longitudinal_sound_speed_km_per_s": 2.82, "transverse_sound_speed_km_per_s": 1.49, "mean_sound_speed_km_per_s": 1.67, "debye_temperature_K": 188, "minimum_lattice_thermal_conductivity_W_per_m_K": 0.46}, "structure": {"cell": {"a": 9.956, "b": 5.672, "c": 9.092}, "sites": [["Cs", "4c", 0.0235, 0.25, 0.1492], ["Pb", "4c", 0.1582, 0.25, 0.593], ["P", "4c", 0.3336, 0.25, 0.9129], ["O", "4c", 0.3981, 0.25, 0.7599], ["O", "4c", 0.4432, 0.25, 0.0351], ["O", "8d", 0.2448, 0.0267, 0.9336]], "relaxed_in": "r²SCAN", "starting_structure": "a calculated one from the Materials Project"}, "ground_state": {"method": "r²SCAN", "program": "dft", "energy_above_hull_meV_per_atom": 0, "magnetic_order": "none"}, "run_times": {"this_property": ["r²SCAN relaxation in a fixed cell for the elastic constants, 7 runs (28 atoms, 54 k-points): from 16 s (2 steps) to 45 s (8 steps) on 16 vCPUs (AMD EPYC), summing to 4.0 min."]}}